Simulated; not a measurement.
{"material": "amorphous La₀.₉Si₀.₁O₁.₁₃N₀.₂₈ on GaN", "family": "amorphous insulators on GaN and silicon carbide", "design": {"channel": "GaN", "host": "La", "guest": "Si", "share": 0.1, "nitrogen": 0.2}, "what": "one periodic stack of amorphous La₀.₉Si₀.₁O₁.₁₃N₀.₂₈ and GaN(0001), with two interfaces", "formula": "Ga120La37H18N133O53Si4", "method": "Quenched from the melt with the learned potential PET-MAD, and partly relaxed in r²SCAN with the channel's inner planes held. The barriers use this stack's line-up, HSE06 edges for the channel, and dielectric-dependent PBE0 edges for the vibrating glass. The channel is two mirrored halves, whose backs are capped with hydrogen and face each other across a gap.", "check_against_measurements": {"summary": "Barriers for holes were compared with 18 photoemission values from three groups, mostly of simple oxides on GaN. A change of insulator within one group's values was 0.63 eV off, against 1.03 eV for predicting no change, but among the metal oxides alone it was hardly better than predicting no change. Barriers for electrons failed the same check (1.6 eV off, no better than no change), and oxynitrides, the interface's own dipole and the other properties are unchecked.", "properties": {"barrier for holes": {"bar": "missed, with an error in a change of 0.63 eV, where 0.5 was allowed and predicting no change gives 1.03", "least_change_taken_as_resolved": "0.65 eV"}}, "failed": {"barrier for electrons": "an error in a change of 1.63 eV, against a bar of 0.50 and 1.60 for predicting no change"}}, "known_limit": "Against 12 measured cases on GaN and SiC, ten of this method's conduction edges were within about 0.8 eV, as often high as low. MgO's was about 3 eV too low, and that of an oxide of Al and Ti 1.5 eV too high. So a change in the barrier for electrons between insulators was no better than predicting none.", "caveats": ["By our own rule, a cell is partly crystallised if its cations' strongest Bragg peak is over half a perfect crystal's. Glassy ones have 0.15 to 0.4 of it, and some lie between.", "The hybrid's gaps of these glasses can miss those of real films by about 2 eV either way. Silica's is 9.9 eV against a measured 8.9 (Afanas'ev and Stesmans, 2000), and MgO's barriers on GaN are 2.3 eV for holes and 0.1 for electrons, against a measured 1.2 and 2.8 (Supardan and colleagues, 2019)."], "against_photoemission": "This very pair wasn't compared. In the check's La₂O₃ on GaN, the barrier for holes is 0.97 eV below one group's measured value. Nitrogen moves the valence edge, and this design may miss by another amount.", "quench_ps": 13.8, "partly_crystallised": false, "strongest_bragg_peak_of_the_cations": 0.285, "barriers_ev": {"electrons": 1.492, "holes": -0.948}, "r2scan_gap_at_one_k_point_ev": 1.204, "largest_force_left_ev_angstrom": 0.408, "structure_from_learned_potential": {"lattice_angstrom": [[9.567, 5.524, 0.0], [-9.567, 5.524, 0.0], [0.0, 0.0, 49.072]], "sites_fractional": [["Ga", 0.9976, 0.49, 0.5704], ["Ga", 0.1714, 0.8377, 0.564], ["Ga", 0.0045, 0.0225, 0.5732], ["Ga", 0.1509, 0.3159, 0.571], ["Ga", 0.3335, 0.6597, 0.5743], ["Ga", 0.3383, 0.1585, 0.571], ["Ga", 0.4867, 0.4815, 0.5717], ["Ga", 0.6714, 0.8209, 0.5724], ["Ga", 0.5177, 0.9929, 0.5735], ["Ga", 0.6734, 0.3379, 0.5729], ["Ga", 0.8469, 0.6691, 0.573], ["Ga", 0.8541, 0.166, 0.5716], ["N", 0.1676, 0.6659, 0.5603], ["N", 0.3479, 0.9955, 0.5586], ["N", 0.1781, 0.1654, 0.5571], ["N", 0.3234, 0.4907, 0.56], ["N", 0.5023, 0.8211, 0.56], ["N", 0.5023, 0.3252, 0.5583], ["N", 0.6658, 0.6506, 0.5601], ["N", 0.8285, 0.9901, 0.5578], ["N", 0.6792, 0.1685, 0.5611], ["N", 0.8379, 0.501, 0.5583], ["N", 0.0054, 0.8459, 0.5602], ["N", 0.0013, 0.3336, 0.5553], ["Ga", 0.167, 0.6642, 0.5185], ["Ga", 0.3377, 0.0022, 0.518], ["Ga", 0.1679, 0.1665, 0.5182], ["Ga", 0.3317, 0.4985, 0.5194], ["Ga", 0.5004, 0.8316, 0.5196], ["Ga", 0.5007, 0.3327, 0.5188], ["Ga", 0.6662, 0.6641, 0.5196], ["Ga", 0.8323, 0.9987, 0.5185], ["Ga", 0.6691, 0.1677, 0.52], ["Ga", 0.8331, 0.4997, 0.5188], ["Ga", 0.998, 0.8352, 0.5186], ["Ga", 0.9999, 0.333, 0.5171], ["N", 0.0, 0.5, 0.5058], ["N", 0.1667, 0.8333, 0.5058], ["N", 0.0, 0.0, 0.5058], ["N", 0.1667, 0.3333, 0.5058], ["N", 0.3333, 0.6667, 0.5058], ["N", 0.3333, 0.1667, 0.5058], ["N", 0.5, 0.5, 0.5058], ["N", 0.6667, 0.8333, 0.5058], ["N", 0.5, 0.0, 0.5058], ["N", 0.6667, 0.3333, 0.5058], ["N", 0.8333, 0.6667, 0.5058], ["N", 0.8333, 0.1667, 0.5058], ["Ga", 0.0, 0.5, 0.4659], ["Ga", 0.1667, 0.8333, 0.4659], ["Ga", 0.0, 0.0, 0.4659], ["Ga", 0.1667, 0.3333, 0.4659], ["Ga", 0.3333, 0.6667, 0.4659], ["Ga", 0.3333, 0.1667, 0.4659], ["Ga", 0.5, 0.5, 0.4659], ["Ga", 0.6667, 0.8333, 0.4659], ["Ga", 0.5, 0.0, 0.4659], ["Ga", 0.6667, 0.3333, 0.4659], ["Ga", 0.8333, 0.6667, 0.4659], ["Ga", 0.8333, 0.1667, 0.4659], ["N", 0.1667, 0.6667, 0.4529], ["N", 0.3333, 1.0, 0.4529], ["N", 0.1667, 0.1667, 0.4529], ["N", 0.3333, 0.5, 0.4529], ["N", 0.5, 0.8333, 0.4529], ["N", 0.5, 0.3333, 0.4529], ["N", 0.6667, 0.6667, 0.4529], ["N", 0.8333, 1.0, 0.4529], ["N", 0.6667, 0.1667, 0.4529], ["N", 0.8333, 0.5, 0.4529], ["N", 0.0, 0.8333, 0.4529], ["N", 1.0, 0.3333, 0.4529], ["Ga", 0.1667, 0.6667, 0.413], ["Ga", 0.3333, 1.0, 0.413], ["Ga", 0.1667, 0.1667, 0.413], ["Ga", 0.3333, 0.5, 0.413], ["Ga", 0.5, 0.8333, 0.413], ["Ga", 0.5, 0.3333, 0.413], ["Ga", 0.6667, 0.6667, 0.413], ["Ga", 0.8333, 1.0, 0.413], ["Ga", 0.6667, 0.1667, 0.413], ["Ga", 0.8333, 0.5, 0.413], ["Ga", 0.0, 0.8333, 0.413], ["Ga", 1.0, 0.3333, 0.413], ["N", 0.0, 0.5, 0.3999], ["N", 0.1667, 0.8333, 0.3999], ["N", 0.0, 0.0, 0.3999], ["N", 0.1667, 0.3333, 0.3999], ["N", 0.3333, 0.6667, 0.3999], ["N", 0.3333, 0.1667, 0.3999], ["N", 0.5, 0.5, 0.3999], ["N", 0.6667, 0.8333, 0.3999], ["N", 0.5, 0.0, 0.3999], ["N", 0.6667, 0.3333, 0.3999], ["N", 0.8333, 0.6667, 0.3999], ["N", 0.8333, 0.1667, 0.3999], ["Ga", 0.0, 0.5, 0.3601], ["Ga", 0.1667, 0.8333, 0.3601], ["Ga", 0.0, 0.0, 0.3601], ["Ga", 0.1667, 0.3333, 0.3601], ["Ga", 0.3333, 0.6667, 0.3601], ["Ga", 0.3333, 0.1667, 0.3601], ["Ga", 0.5, 0.5, 0.3601], ["Ga", 0.6667, 0.8333, 0.3601], ["Ga", 0.5, 0.0, 0.3601], ["Ga", 0.6667, 0.3333, 0.3601], ["Ga", 0.8333, 0.6667, 0.3601], ["Ga", 0.8333, 0.1667, 0.3601], ["N", 0.1667, 0.6667, 0.347], ["N", 0.3333, 1.0, 0.347], ["N", 0.1667, 0.1667, 0.347], ["N", 0.3333, 0.5, 0.347], ["N", 0.5, 0.8333, 0.347], ["N", 0.5, 0.3333, 0.347], ["N", 0.6667, 0.6667, 0.347], ["N", 0.8333, 1.0, 0.347], ["N", 0.6667, 0.1667, 0.347], ["N", 0.8333, 0.5, 0.347], ["N", 0.0, 0.8333, 0.347], ["N", 1.0, 0.3333, 0.347], ["H", 0.3333, 1.0, 0.3262], ["H", 0.1667, 0.1667, 0.3262], ["H", 0.3333, 0.5, 0.3262], ["H", 0.5, 0.8333, 0.3262], ["H", 0.6667, 0.6667, 0.3262], ["H", 0.6667, 0.1667, 0.3262], ["H", 0.8333, 0.5, 0.3262], ["H", 0.0, 0.8333, 0.3262], ["H", 1.0, 0.3333, 0.3262], ["Ga", 0.0166, 0.5096, 0.0032], ["Ga", 0.1652, 0.838, 0.0082], ["Ga", 0.9924, 0.9989, 0.9935], ["Ga", 0.1621, 0.3298, 0.0002], ["Ga", 0.322, 0.665, 0.9993], ["Ga", 0.3245, 0.1674, 0.9968], ["Ga", 0.4966, 0.4989, 0.008], ["Ga", 0.6514, 0.8219, 0.995], ["Ga", 0.4968, 0.9956, 0.0002], ["Ga", 0.6595, 0.3245, 0.0021], ["Ga", 0.8329, 0.6587, 0.9974], ["Ga", 0.8303, 0.1735, 0.0001], ["N", 0.1672, 0.675, 0.0173], ["N", 0.3325, 0.0062, 0.0128], ["N", 0.1577, 0.1612, 0.0116], ["N", 0.3287, 0.4992, 0.0131], ["N", 0.4918, 0.8257, 0.0127], ["N", 0.4922, 0.3289, 0.0136], ["N", 0.669, 0.6647, 0.0119], ["N", 0.8251, 0.9966, 0.0096], ["N", 0.6606, 0.1603, 0.0146], ["N", 0.8366, 0.4953, 0.012], ["N", 0.9932, 0.8326, 0.0111], ["N", 0.0014, 0.3365, 0.0139], ["Ga", 0.1673, 0.6667, 0.0558], ["Ga", 0.336, 0.0032, 0.0535], ["Ga", 0.165, 0.1648, 0.0518], ["Ga", 0.3307, 0.5, 0.0538], ["Ga", 0.4998, 0.8324, 0.0523], ["Ga", 0.4984, 0.3306, 0.0539], ["Ga", 0.6693, 0.6696, 0.053], ["Ga", 0.8322, 0.9991, 0.0508], ["Ga", 0.6665, 0.1651, 0.0536], ["Ga", 0.8339, 0.4999, 0.0528], ["Ga", 0.9969, 0.8341, 0.0528], ["Ga", 0.9997, 0.3327, 0.0537], ["N", 0.0, 0.5, 0.066], ["N", 0.1667, 0.8333, 0.066], ["N", 0.0, 0.0, 0.066], ["N", 0.1667, 0.3333, 0.066], ["N", 0.3333, 0.6667, 0.066], ["N", 0.3333, 0.1667, 0.066], ["N", 0.5, 0.5, 0.066], ["N", 0.6667, 0.8333, 0.066], ["N", 0.5, 0.0, 0.066], ["N", 0.6667, 0.3333, 0.066], ["N", 0.8333, 0.6667, 0.066], ["N", 0.8333, 0.1667, 0.066], ["Ga", 0.0, 0.5, 0.1058], ["Ga", 0.1667, 0.8333, 0.1058], ["Ga", 0.0, 0.0, 0.1058], ["Ga", 0.1667, 0.3333, 0.1058], ["Ga", 0.3333, 0.6667, 0.1058], ["Ga", 0.3333, 0.1667, 0.1058], ["Ga", 0.5, 0.5, 0.1058], ["Ga", 0.6667, 0.8333, 0.1058], ["Ga", 0.5, 0.0, 0.1058], ["Ga", 0.6667, 0.3333, 0.1058], ["Ga", 0.8333, 0.6667, 0.1058], ["Ga", 0.8333, 0.1667, 0.1058], ["N", 0.1667, 0.6667, 0.1189], ["N", 0.3333, 1.0, 0.1189], ["N", 0.1667, 0.1667, 0.1189], ["N", 0.3333, 0.5, 0.1189], ["N", 0.5, 0.8333, 0.1189], ["N", 0.5, 0.3333, 0.1189], ["N", 0.6667, 0.6667, 0.1189], ["N", 0.8333, 1.0, 0.1189], ["N", 0.6667, 0.1667, 0.1189], ["N", 0.8333, 0.5, 0.1189], ["N", 0.0, 0.8333, 0.1189], ["N", 1.0, 0.3333, 0.1189], ["Ga", 0.1667, 0.6667, 0.1588], ["Ga", 0.3333, 1.0, 0.1588], ["Ga", 0.1667, 0.1667, 0.1588], ["Ga", 0.3333, 0.5, 0.1588], ["Ga", 0.5, 0.8333, 0.1588], ["Ga", 0.5, 0.3333, 0.1588], ["Ga", 0.6667, 0.6667, 0.1588], ["Ga", 0.8333, 1.0, 0.1588], ["Ga", 0.6667, 0.1667, 0.1588], ["Ga", 0.8333, 0.5, 0.1588], ["Ga", 0.0, 0.8333, 0.1588], ["Ga", 1.0, 0.3333, 0.1588], ["N", 0.0, 0.5, 0.1718], ["N", 0.1667, 0.8333, 0.1718], ["N", 0.0, 0.0, 0.1718], ["N", 0.1667, 0.3333, 0.1718], ["N", 0.3333, 0.6667, 0.1718], ["N", 0.3333, 0.1667, 0.1718], ["N", 0.5, 0.5, 0.1718], ["N", 0.6667, 0.8333, 0.1718], ["N", 0.5, 0.0, 0.1718], ["N", 0.6667, 0.3333, 0.1718], ["N", 0.8333, 0.6667, 0.1718], ["N", 0.8333, 0.1667, 0.1718], ["Ga", 0.0, 0.5, 0.2117], ["Ga", 0.1667, 0.8333, 0.2117], ["Ga", 0.0, 0.0, 0.2117], ["Ga", 0.1667, 0.3333, 0.2117], ["Ga", 0.3333, 0.6667, 0.2117], ["Ga", 0.3333, 0.1667, 0.2117], ["Ga", 0.5, 0.5, 0.2117], ["Ga", 0.6667, 0.8333, 0.2117], ["Ga", 0.5, 0.0, 0.2117], ["Ga", 0.6667, 0.3333, 0.2117], ["Ga", 0.8333, 0.6667, 0.2117], ["Ga", 0.8333, 0.1667, 0.2117], ["N", 0.1667, 0.6667, 0.2247], ["N", 0.3333, 1.0, 0.2247], ["N", 0.1667, 0.1667, 0.2247], ["N", 0.3333, 0.5, 0.2247], ["N", 0.5, 0.8333, 0.2247], ["N", 0.5, 0.3333, 0.2247], ["N", 0.6667, 0.6667, 0.2247], ["N", 0.8333, 1.0, 0.2247], ["N", 0.6667, 0.1667, 0.2247], ["N", 0.8333, 0.5, 0.2247], ["N", 0.0, 0.8333, 0.2247], ["N", 1.0, 0.3333, 0.2247], ["H", 0.3333, 1.0, 0.2455], ["H", 0.1667, 0.1667, 0.2455], ["H", 0.3333, 0.5, 0.2455], ["H", 0.5, 0.8333, 0.2455], ["H", 0.6667, 0.6667, 0.2455], ["H", 0.6667, 0.1667, 0.2455], ["H", 0.8333, 0.5, 0.2455], ["H", 0.0, 0.8333, 0.2455], ["H", 1.0, 0.3333, 0.2455], ["O", 0.608, 0.3818, 0.9188], ["Si", 0.3462, 0.5142, 0.8927], ["La", 0.6713, 0.4415, 0.8752], ["O", 0.5669, 0.7822, 0.7966], ["O", 0.5674, 0.9917, 0.8382], ["O", 0.144, 0.1321, 0.726], ["La", 0.3999, 0.3951, 0.8339], ["O", 0.6311, 0.3002, 0.966], ["La", 0.015, 0.8254, 0.9309], ["O", 0.7067, 0.5593, 0.6746], ["O", 0.925, 0.0684, 0.6603], ["O", 0.4761, 0.978, 0.9634], ["N", 0.1519, 0.34, 0.7589], ["La", 0.6663, 0.5799, 0.6285], ["O", 0.2495, 0.1536, 0.8319], ["O", 0.9508, 0.5384, 0.7178], ["O", 0.0009, 0.4572, 0.6071], ["La", 0.696, 0.9307, 0.6426], ["N", 0.2909, 0.8507, 0.8139], ["N", 0.9548, 0.3136, 0.8432], ["N", 0.6103, 0.7832, 0.9574], ["O", 0.3619, 0.9751, 0.7157], ["O", 0.8348, 0.2177, 0.9637], ["La", 0.4502, 0.1031, 0.8171], ["La", 0.4703, 0.144, 0.9345], ["O", 0.1047, 0.8213, 0.766], ["N", 0.3438, 0.4083, 0.7164], ["N", 0.989, 0.9942, 0.9547], ["O", 0.6673, 0.1762, 0.7905], ["O", 0.2286, 0.4507, 0.6486], ["La", 0.3305, 0.8828, 0.7598], ["O", 0.8005, 0.6911, 0.9055], ["La", 0.8531, 0.8044, 0.8633], ["La", 0.1322, 0.1881, 0.9247], ["Si", 0.1767, 0.2982, 0.727], ["O", 0.2671, 0.8999, 0.9148], ["O", 0.8463, 0.5598, 0.7808], ["La", 0.9612, 0.2864, 0.6415], ["N", 0.0108, 0.1745, 0.5988], ["La", 0.4051, 0.7974, 0.9315], ["La", 0.625, 0.343, 0.7677], ["O", 0.5946, 0.0107, 0.9109], ["O", 0.9443, 0.8437, 0.815], ["O", 0.3135, 0.6607, 0.6121], ["La", 0.4569, 0.8657, 0.694], ["O", 0.4921, 0.5234, 0.8839], ["La", 0.5583, 0.6064, 0.7019], ["La", 0.4102, 0.749, 0.8324], ["La", 0.8319, 0.4071, 0.9406], ["O", 0.9081, 0.9122, 0.7486], ["La", 0.0462, 0.1572, 0.8526], ["O", 0.6633, 0.3605, 0.6103], ["O", 0.4441, 0.4423, 0.6088], ["O", 0.5153, 0.2257, 0.8592], ["La", 0.9056, 0.6951, 0.74], ["O", 0.8078, 0.9802, 0.8502], ["N", 0.2106, 0.6168, 0.967], ["N", 0.0733, 0.9848, 0.8896], ["O", 0.2726, 0.5056, 0.812], ["La", 0.3874, 0.5325, 0.7642], ["O", 0.8924, 0.6729, 0.6097], ["O", 0.3103, 0.1696, 0.9593], ["O", 0.3202, 0.1229, 0.608], ["O", 0.3723, 0.1123, 0.7694], ["O", 0.6804, 0.8674, 0.6921], ["La", 0.0413, 0.71, 0.8115], ["O", 0.0435, 0.709, 0.8606], ["La", 0.7375, 0.0218, 0.8058], ["O", 0.2167, 0.3673, 0.88], ["O", 0.9866, 0.1412, 0.8026], ["La", 0.7758, 0.0155, 0.9403], ["La", 0.7703, 0.3961, 0.688], ["O", 0.067, 0.4588, 0.9248], ["La", 0.233, 0.9455, 0.8706], ["N", 0.3418, 0.5249, 0.9274], ["La", 0.081, 0.6549, 0.6311], ["La", 0.0538, 0.4875, 0.8758], ["La", 0.902, 0.0342, 0.7071], ["La", 0.1042, 0.0509, 0.776], ["O", 0.9798, 0.4862, 0.6628], ["O", 0.0524, 0.2875, 0.7055], ["O", 0.7099, 0.8046, 0.6086], ["La", 0.6083, 0.5859, 0.9352], ["O", 0.7211, 0.1797, 0.66], ["O", 0.406, 0.2268, 0.6636], ["O", 0.5592, 0.9917, 0.6104], ["O", 0.1515, 0.3412, 0.9626], ["Si", 0.1936, 0.4871, 0.9458], ["La", 0.036, 0.3656, 0.7971], ["La", 0.7331, 0.1338, 0.8737], ["O", 0.8374, 0.6309, 0.9602], ["O", 0.4991, 0.6689, 0.6523], ["La", 0.1512, 0.5395, 0.7017], ["O", 0.657, 0.6106, 0.7438], ["N", 0.2771, 0.7078, 0.6643], ["La", 0.7086, 0.6748, 0.7948], ["O", 0.6071, 0.3119, 0.7217], ["N", 0.3638, 0.7085, 0.729], ["O", 0.6807, 0.601, 0.84], ["O", 0.3285, 0.6423, 0.8791], ["La", 0.2663, 0.2624, 0.634], ["Si", 0.3365, 0.6218, 0.6439], ["La", 0.529, 0.1597, 0.6329], ["O", 0.9196, 0.1397, 0.9027], ["O", 0.8262, 0.374, 0.8928], ["N", 0.5056, 0.4365, 0.7926], ["La", 0.3745, 0.1866, 0.7107]]}, "structure_after_r2scan": {"lattice_angstrom": [[9.567, 5.524, 0.0], [-9.567, 5.524, 0.0], [0.0, 0.0, 49.072]], "sites_fractional": [["Ga", 0.9983, 0.4934, 0.5712], ["Ga", 0.1716, 0.84, 0.5643], ["Ga", 0.0048, 0.0262, 0.5739], ["Ga", 0.1507, 0.3191, 0.5715], ["Ga", 0.3337, 0.6643, 0.5745], ["Ga", 0.3383, 0.1626, 0.5713], ["Ga", 0.4869, 0.485, 0.5717], ["Ga", 0.6728, 0.8267, 0.5727], ["Ga", 0.5173, 0.9976, 0.5741], ["Ga", 0.674, 0.3425, 0.573], ["Ga", 0.8477, 0.6726, 0.5729], ["Ga", 0.8552, 0.1697, 0.5724], ["N", 0.1678, 0.6683, 0.5598], ["N", 0.3475, 0.9988, 0.5589], ["N", 0.1776, 0.1682, 0.5572], ["N", 0.3235, 0.4947, 0.5599], ["N", 0.5031, 0.8262, 0.5601], ["N", 0.5024, 0.3286, 0.5581], ["N", 0.6665, 0.6551, 0.5604], ["N", 0.8305, 0.9947, 0.5577], ["N", 0.6797, 0.1724, 0.5612], ["N", 0.8393, 0.5046, 0.5583], ["N", 0.0063, 0.8486, 0.5598], ["N", 0.0015, 0.3371, 0.5556], ["Ga", 0.1669, 0.6644, 0.5188], ["Ga", 0.3379, 0.0025, 0.5185], ["Ga", 0.1678, 0.1668, 0.5185], ["Ga", 0.3312, 0.4989, 0.5197], ["Ga", 0.5006, 0.8324, 0.5199], ["Ga", 0.5007, 0.3331, 0.519], ["Ga", 0.6663, 0.6646, 0.52], ["Ga", 0.8326, 0.9995, 0.5188], ["Ga", 0.6696, 0.1684, 0.5204], ["Ga", 0.8334, 0.5, 0.5191], ["Ga", 0.9982, 0.8359, 0.5189], ["Ga", 0.9998, 0.3333, 0.5175], ["N", 0.0, 0.5, 0.5058], ["N", 0.1667, 0.8333, 0.5058], ["N", 0.0, 0.0, 0.5058], ["N", 0.1667, 0.3333, 0.5058], ["N", 0.3333, 0.6667, 0.5058], ["N", 0.3333, 0.1667, 0.5058], ["N", 0.5, 0.5, 0.5058], ["N", 0.6667, 0.8333, 0.5058], ["N", 0.5, 0.0, 0.5058], ["N", 0.6667, 0.3333, 0.5058], ["N", 0.8333, 0.6667, 0.5058], ["N", 0.8333, 0.1667, 0.5058], ["Ga", 0.0, 0.5, 0.4659], ["Ga", 0.1667, 0.8333, 0.4659], ["Ga", 0.0, 0.0, 0.4659], ["Ga", 0.1667, 0.3333, 0.4659], ["Ga", 0.3333, 0.6667, 0.4659], ["Ga", 0.3333, 0.1667, 0.4659], ["Ga", 0.5, 0.5, 0.4659], ["Ga", 0.6667, 0.8333, 0.4659], ["Ga", 0.5, 0.0, 0.4659], ["Ga", 0.6667, 0.3333, 0.4659], ["Ga", 0.8333, 0.6667, 0.4659], ["Ga", 0.8333, 0.1667, 0.4659], ["N", 0.1667, 0.6667, 0.4529], ["N", 0.3333, 1.0, 0.4529], ["N", 0.1667, 0.1667, 0.4529], ["N", 0.3333, 0.5, 0.4529], ["N", 0.5, 0.8333, 0.4529], ["N", 0.5, 0.3333, 0.4529], ["N", 0.6667, 0.6667, 0.4529], ["N", 0.8333, 1.0, 0.4529], ["N", 0.6667, 0.1667, 0.4529], ["N", 0.8333, 0.5, 0.4529], ["N", 0.0, 0.8333, 0.4529], ["N", 1.0, 0.3333, 0.4529], ["Ga", 0.1667, 0.6667, 0.413], ["Ga", 0.3333, 1.0, 0.413], ["Ga", 0.1667, 0.1667, 0.413], ["Ga", 0.3333, 0.5, 0.413], ["Ga", 0.5, 0.8333, 0.413], ["Ga", 0.5, 0.3333, 0.413], ["Ga", 0.6667, 0.6667, 0.413], ["Ga", 0.8333, 1.0, 0.413], ["Ga", 0.6667, 0.1667, 0.413], ["Ga", 0.8333, 0.5, 0.413], ["Ga", 0.0, 0.8333, 0.413], ["Ga", 1.0, 0.3333, 0.413], ["N", 0.0, 0.5, 0.3999], ["N", 0.1667, 0.8333, 0.3999], ["N", 0.0, 0.0, 0.3999], ["N", 0.1667, 0.3333, 0.3999], ["N", 0.3333, 0.6667, 0.3999], ["N", 0.3333, 0.1667, 0.3999], ["N", 0.5, 0.5, 0.3999], ["N", 0.6667, 0.8333, 0.3999], ["N", 0.5, 0.0, 0.3999], ["N", 0.6667, 0.3333, 0.3999], ["N", 0.8333, 0.6667, 0.3999], ["N", 0.8333, 0.1667, 0.3999], ["Ga", 0.0, 0.5, 0.3601], ["Ga", 0.1667, 0.8333, 0.3601], ["Ga", 0.0, 0.0, 0.3601], ["Ga", 0.1667, 0.3333, 0.3601], ["Ga", 0.3333, 0.6667, 0.3601], ["Ga", 0.3333, 0.1667, 0.3601], ["Ga", 0.5, 0.5, 0.3601], ["Ga", 0.6667, 0.8333, 0.3601], ["Ga", 0.5, 0.0, 0.3601], ["Ga", 0.6667, 0.3333, 0.3601], ["Ga", 0.8333, 0.6667, 0.3601], ["Ga", 0.8333, 0.1667, 0.3601], ["N", 0.1667, 0.6667, 0.347], ["N", 0.3333, 1.0, 0.347], ["N", 0.1667, 0.1667, 0.347], ["N", 0.3333, 0.5, 0.347], ["N", 0.5, 0.8333, 0.347], ["N", 0.5, 0.3333, 0.347], ["N", 0.6667, 0.6667, 0.347], ["N", 0.8333, 1.0, 0.347], ["N", 0.6667, 0.1667, 0.347], ["N", 0.8333, 0.5, 0.347], ["N", 0.0, 0.8333, 0.347], ["N", 1.0, 0.3333, 0.347], ["H", 0.3333, 1.0, 0.3262], ["H", 0.1667, 0.1667, 0.3262], ["H", 0.3333, 0.5, 0.3262], ["H", 0.5, 0.8333, 0.3262], ["H", 0.6667, 0.6667, 0.3262], ["H", 0.6667, 0.1667, 0.3262], ["H", 0.8333, 0.5, 0.3262], ["H", 0.0, 0.8333, 0.3262], ["H", 1.0, 0.3333, 0.3262], ["Ga", 0.0244, 0.512, 0.9999], ["Ga", 0.1655, 0.8384, 0.0079], ["Ga", 0.99, 0.0027, 0.9929], ["Ga", 0.1625, 0.3284, 0.9996], ["Ga", 0.3184, 0.6627, 0.9991], ["Ga", 0.3238, 0.1659, 0.9975], ["Ga", 0.4972, 0.4999, 0.0077], ["Ga", 0.6501, 0.8218, 0.9955], ["Ga", 0.4971, 0.9968, 0.9999], ["Ga", 0.6614, 0.3261, 0.0012], ["Ga", 0.8333, 0.6578, 0.9975], ["Ga", 0.8319, 0.1773, 0.9997], ["N", 0.1669, 0.6763, 0.0174], ["N", 0.3332, 0.006, 0.0132], ["N", 0.1575, 0.1612, 0.012], ["N", 0.3287, 0.499, 0.013], ["N", 0.4891, 0.8252, 0.0127], ["N", 0.4935, 0.3302, 0.0135], ["N", 0.6697, 0.6652, 0.0123], ["N", 0.8233, 0.9985, 0.01], ["N", 0.661, 0.1618, 0.0144], ["N", 0.8399, 0.4954, 0.0115], ["N", 0.9937, 0.8343, 0.0107], ["N", 0.0034, 0.3377, 0.0135], ["Ga", 0.1667, 0.6664, 0.0554], ["Ga", 0.3359, 0.0029, 0.0533], ["Ga", 0.1644, 0.165, 0.0517], ["Ga", 0.3304, 0.4998, 0.0534], ["Ga", 0.499, 0.8324, 0.0521], ["Ga", 0.4988, 0.3308, 0.0535], ["Ga", 0.6694, 0.6695, 0.0528], ["Ga", 0.8319, 0.9998, 0.0505], ["Ga", 0.6665, 0.1654, 0.0532], ["Ga", 0.8353, 0.4997, 0.0519], ["Ga", 0.9968, 0.8344, 0.0523], ["Ga", 0.9999, 0.3335, 0.0529], ["N", 0.0, 0.5, 0.066], ["N", 0.1667, 0.8333, 0.066], ["N", 0.0, 0.0, 0.066], ["N", 0.1667, 0.3333, 0.066], ["N", 0.3333, 0.6667, 0.066], ["N", 0.3333, 0.1667, 0.066], ["N", 0.5, 0.5, 0.066], ["N", 0.6667, 0.8333, 0.066], ["N", 0.5, 0.0, 0.066], ["N", 0.6667, 0.3333, 0.066], ["N", 0.8333, 0.6667, 0.066], ["N", 0.8333, 0.1667, 0.066], ["Ga", 0.0, 0.5, 0.1058], ["Ga", 0.1667, 0.8333, 0.1058], ["Ga", 0.0, 0.0, 0.1058], ["Ga", 0.1667, 0.3333, 0.1058], ["Ga", 0.3333, 0.6667, 0.1058], ["Ga", 0.3333, 0.1667, 0.1058], ["Ga", 0.5, 0.5, 0.1058], ["Ga", 0.6667, 0.8333, 0.1058], ["Ga", 0.5, 0.0, 0.1058], ["Ga", 0.6667, 0.3333, 0.1058], ["Ga", 0.8333, 0.6667, 0.1058], ["Ga", 0.8333, 0.1667, 0.1058], ["N", 0.1667, 0.6667, 0.1189], ["N", 0.3333, 1.0, 0.1189], ["N", 0.1667, 0.1667, 0.1189], ["N", 0.3333, 0.5, 0.1189], ["N", 0.5, 0.8333, 0.1189], ["N", 0.5, 0.3333, 0.1189], ["N", 0.6667, 0.6667, 0.1189], ["N", 0.8333, 1.0, 0.1189], ["N", 0.6667, 0.1667, 0.1189], ["N", 0.8333, 0.5, 0.1189], ["N", 0.0, 0.8333, 0.1189], ["N", 1.0, 0.3333, 0.1189], ["Ga", 0.1667, 0.6667, 0.1588], ["Ga", 0.3333, 1.0, 0.1588], ["Ga", 0.1667, 0.1667, 0.1588], ["Ga", 0.3333, 0.5, 0.1588], ["Ga", 0.5, 0.8333, 0.1588], ["Ga", 0.5, 0.3333, 0.1588], ["Ga", 0.6667, 0.6667, 0.1588], ["Ga", 0.8333, 1.0, 0.1588], ["Ga", 0.6667, 0.1667, 0.1588], ["Ga", 0.8333, 0.5, 0.1588], ["Ga", 0.0, 0.8333, 0.1588], ["Ga", 1.0, 0.3333, 0.1588], ["N", 0.0, 0.5, 0.1718], ["N", 0.1667, 0.8333, 0.1718], ["N", 0.0, 0.0, 0.1718], ["N", 0.1667, 0.3333, 0.1718], ["N", 0.3333, 0.6667, 0.1718], ["N", 0.3333, 0.1667, 0.1718], ["N", 0.5, 0.5, 0.1718], ["N", 0.6667, 0.8333, 0.1718], ["N", 0.5, 0.0, 0.1718], ["N", 0.6667, 0.3333, 0.1718], ["N", 0.8333, 0.6667, 0.1718], ["N", 0.8333, 0.1667, 0.1718], ["Ga", 0.0, 0.5, 0.2117], ["Ga", 0.1667, 0.8333, 0.2117], ["Ga", 0.0, 0.0, 0.2117], ["Ga", 0.1667, 0.3333, 0.2117], ["Ga", 0.3333, 0.6667, 0.2117], ["Ga", 0.3333, 0.1667, 0.2117], ["Ga", 0.5, 0.5, 0.2117], ["Ga", 0.6667, 0.8333, 0.2117], ["Ga", 0.5, 0.0, 0.2117], ["Ga", 0.6667, 0.3333, 0.2117], ["Ga", 0.8333, 0.6667, 0.2117], ["Ga", 0.8333, 0.1667, 0.2117], ["N", 0.1667, 0.6667, 0.2247], ["N", 0.3333, 1.0, 0.2247], ["N", 0.1667, 0.1667, 0.2247], ["N", 0.3333, 0.5, 0.2247], ["N", 0.5, 0.8333, 0.2247], ["N", 0.5, 0.3333, 0.2247], ["N", 0.6667, 0.6667, 0.2247], ["N", 0.8333, 1.0, 0.2247], ["N", 0.6667, 0.1667, 0.2247], ["N", 0.8333, 0.5, 0.2247], ["N", 0.0, 0.8333, 0.2247], ["N", 1.0, 0.3333, 0.2247], ["H", 0.3333, 1.0, 0.2455], ["H", 0.1667, 0.1667, 0.2455], ["H", 0.3333, 0.5, 0.2455], ["H", 0.5, 0.8333, 0.2455], ["H", 0.6667, 0.6667, 0.2455], ["H", 0.6667, 0.1667, 0.2455], ["H", 0.8333, 0.5, 0.2455], ["H", 0.0, 0.8333, 0.2455], ["H", 1.0, 0.3333, 0.2455], ["O", 0.6043, 0.3876, 0.9176], ["Si", 0.3411, 0.5261, 0.8927], ["La", 0.6815, 0.4771, 0.8739], ["O", 0.5523, 0.8224, 0.7945], ["O", 0.556, 0.0341, 0.8372], ["O", 0.1315, 0.1758, 0.7289], ["La", 0.4001, 0.4372, 0.833], ["O", 0.6281, 0.304, 0.9653], ["La", 0.0074, 0.832, 0.9327], ["O", 0.7041, 0.5844, 0.6737], ["O", 0.9204, 0.0777, 0.6622], ["O", 0.4796, 0.9826, 0.9631], ["N", 0.14, 0.4203, 0.752], ["La", 0.6651, 0.5967, 0.628], ["O", 0.241, 0.2101, 0.8194], ["O", 0.9302, 0.5623, 0.7184], ["O", 0.0009, 0.4641, 0.6078], ["La", 0.6946, 0.946, 0.6436], ["N", 0.2773, 0.8845, 0.8157], ["N", 0.9469, 0.3244, 0.8411], ["N", 0.6007, 0.78, 0.9587], ["O", 0.3248, 0.9885, 0.7145], ["O", 0.8339, 0.2208, 0.9634], ["La", 0.4346, 0.1408, 0.8153], ["La", 0.4629, 0.1493, 0.9343], ["O", 0.0968, 0.8555, 0.7668], ["N", 0.3423, 0.4381, 0.7157], ["N", 0.974, 0.9991, 0.9546], ["O", 0.6407, 0.2096, 0.7875], ["O", 0.2315, 0.4641, 0.6464], ["La", 0.3254, 0.9195, 0.7593], ["O", 0.7909, 0.7086, 0.9068], ["La", 0.8458, 0.8576, 0.8686], ["La", 0.0994, 0.1834, 0.9196], ["Si", 0.1709, 0.3412, 0.7248], ["O", 0.248, 0.8832, 0.9178], ["O", 0.837, 0.6054, 0.7815], ["La", 0.9686, 0.3037, 0.6453], ["N", 0.0125, 0.1796, 0.5993], ["La", 0.3935, 0.7969, 0.9307], ["La", 0.6173, 0.3965, 0.766], ["O", 0.5753, 0.0104, 0.9095], ["O", 0.9743, 0.9103, 0.8221], ["O", 0.314, 0.6765, 0.6118], ["La", 0.4431, 0.8945, 0.6943], ["O", 0.4922, 0.5436, 0.8851], ["La", 0.5535, 0.6315, 0.7002], ["La", 0.4021, 0.786, 0.8313], ["La", 0.8268, 0.4129, 0.9391], ["O", 0.894, 0.9418, 0.7478], ["La", 0.0377, 0.1697, 0.8425], ["O", 0.664, 0.3726, 0.6098], ["O", 0.4445, 0.4511, 0.6084], ["O", 0.5038, 0.2923, 0.8523], ["La", 0.898, 0.731, 0.7396], ["O", 0.7857, 0.0008, 0.8436], ["N", 0.1833, 0.5944, 0.9689], ["N", 0.0797, 0.9932, 0.892], ["O", 0.2599, 0.5507, 0.8103], ["La", 0.3854, 0.5865, 0.7619], ["O", 0.8936, 0.684, 0.6094], ["O", 0.3062, 0.1584, 0.9607], ["O", 0.322, 0.1333, 0.6082], ["O", 0.3569, 0.1512, 0.7657], ["O", 0.6665, 0.8942, 0.6925], ["La", 0.0301, 0.7472, 0.8125], ["O", 0.0438, 0.7048, 0.8618], ["La", 0.7212, 0.065, 0.8013], ["O", 0.2133, 0.3796, 0.8789], ["O", 0.9712, 0.1765, 0.7953], ["La", 0.7524, 0.0098, 0.941], ["La", 0.7601, 0.4174, 0.6879], ["O", 0.0543, 0.4322, 0.9243], ["La", 0.2198, 0.9247, 0.8728], ["N", 0.3352, 0.5356, 0.9274], ["La", 0.0797, 0.665, 0.6314], ["La", 0.0509, 0.4931, 0.8739], ["La", 0.8869, 0.0651, 0.7089], ["La", 0.1067, 0.0825, 0.7754], ["O", 0.9765, 0.5051, 0.664], ["O", 0.0517, 0.321, 0.7006], ["O", 0.7122, 0.8204, 0.6088], ["La", 0.5965, 0.5849, 0.9347], ["O", 0.7231, 0.1968, 0.6608], ["O", 0.4073, 0.2426, 0.6638], ["O", 0.5568, 0.0047, 0.6109], ["O", 0.1594, 0.3362, 0.9621], ["Si", 0.1834, 0.4771, 0.9457], ["La", 0.0325, 0.4089, 0.7934], ["La", 0.7244, 0.1422, 0.8719], ["O", 0.8355, 0.629, 0.9605], ["O", 0.5009, 0.68, 0.6507], ["La", 0.1366, 0.5715, 0.7052], ["O", 0.6515, 0.6363, 0.7427], ["N", 0.28, 0.7211, 0.6646], ["La", 0.7062, 0.7226, 0.797], ["O", 0.5952, 0.3296, 0.7211], ["N", 0.3585, 0.7502, 0.7306], ["O", 0.7046, 0.6553, 0.8422], ["O", 0.3255, 0.6569, 0.8796], ["La", 0.2665, 0.2732, 0.6344], ["Si", 0.3378, 0.6356, 0.6436], ["La", 0.5317, 0.1754, 0.6336], ["O", 0.8776, 0.087, 0.8989], ["O", 0.8223, 0.3821, 0.8917], ["N", 0.5127, 0.499, 0.7934], ["La", 0.3601, 0.2109, 0.7123]]}, "definitions": "The barrier for holes is the channel's valence edge less the insulator's, and that for electrons is the insulator's conduction edge less the channel's. By our own rule, the glass's valence edge passes over one filled level for every 20 anions, which in oxides usually puts it 0.2 to 0.7 eV under the highest, and with nitrogen can put it further. Its conduction edge passes over up to as many empty levels that are spread over fewer than ten atoms.", "run_times": ["r²SCAN and HSE06 on the channel's crystal (4 atoms): 11 s on 16 vCPUs (Intel Xeon).", "melt, quench and vibrations of the glass with PET-MAD, 6 runs (94 atoms): 1,555 to 1,747 s each on 4 vCPUs (AMD EPYC).", "r²SCAN relaxation of the glass in the DFT code, 6 runs (94 atoms): 402 to 794 s each on 16 vCPUs (Intel Xeon).", "levels of the glass in the DFT code, once with HSE06 and twice with dielectric-dependent PBE0, 6 runs (94 atoms): 447 to 612 s each on 16 vCPUs (Intel Xeon).", "melt and quench of the insulator on the channel with PET-MAD, 10 runs (275 atoms): 1,205 to 2,449 s each on 16 vCPUs (AMD EPYC).", "r²SCAN relaxation of the stack in the DFT code, 10 runs (365 atoms): 648 to 1,659 s each on 16 vCPUs (Intel Xeon)."]}